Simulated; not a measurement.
{"formula": "Ti3CoIr2GaAl2", "space_group": "Amm2", "property": "relaxed structure and formation energy", "method": {"name": "r²SCAN", "program": "dft", "known_error": "On magnetic metals in our tests, it missed measured formation enthalpies by 0.08 eV per atom and volumes by 2% on average. Its competing phases and elements may have used any of our builds. Put on one zero, their energies agreed within 0.13 meV per atom in nine of ten, but about one magnetic run in fifty ended in another state."}, "notes": ["A learned potential took the relaxation's first steps, and DFT finished it. No distortion of lower symmetry was looked for, except any that an order of spins or orbitals brings, so the crystal may be unstable against one.", "The values with spin–orbit coupling rest on a further run, with no atom moved and the spins started along c. All the others leave it out.", "The hull is built from a list of measured and predicted phases of these elements, in the same method. Most of those were relaxed by a learned potential and then loosely by DFT, which in a few left the potential's cell as it was.", "In our tests the cohesive energies of 22 transition metals missed by 0.4 eV per atom on average, and a compound carries its elements' errors in proportion.", "The states at the Fermi level are averaged over about 0.1 eV.", "A label such as Ti1 counts that element's sites, in the structure's order.", "Our list of phases has no other structure of this formula, so none was compared.", "r²SCAN puts the magnetic metals Cr, Fe and Co too low in energy beside many of their compounds, so one that has been made can seem unstable, most of all where that element is among its competing phases. In our tests, the formation energies of CoSb, Co₂P, Zr₂Co, HfCo₂, FeGe, FeSi and Cr₃Si lay about 0.1 to 0.2 eV per atom above measured ones, but those of Pt's alloys with Cr or Fe (CrPt₃, FePt, FePt₃ and Fe₃Pt) lay about as far below.", "r²SCAN can give a metal moments that are too large, or that the real one lacks, and can choose the wrong order."], "caution": "Some of these results are doubtful; see the notes after them.", "structure": {"cell": {"a": 2.986, "b": 12.299, "c": 7.141}, "sites": [["Ti", "2a", 0, 0, 0], ["Ti", "4d", 0, 0.1895, 0.4206], ["Co", "2a", 0, 0, 0.6109], ["Ir", "4e", 0.5, 0.169, 0.1094], ["Ga", "2b", 0.5, 0, 0.3407], ["Al", "4e", 0.5, 0.1336, 0.7482]], "relaxed_in": "r²SCAN", "before_relaxation": {"source": "a calculated one from the Open Quantum Materials Database", "space_group": "Amm2", "cell": {"a": 2.976, "b": 12.381, "c": 7.198}, "sites": [["Ti", "2a", 0, 0, 0], ["Ti", "4d", 0, 0.1888, 0.4243], ["Co", "2a", 0, 0, 0.6139], ["Ir", "4e", 0.5, 0.1692, 0.1118], ["Ga", "2b", 0.5, 0, 0.3402], ["Al", "4e", 0.5, 0.1351, 0.7519]]}}, "values": {"formation_energy_eV_per_atom": -0.787, "energy_above_hull_meV_per_atom": 58, "cohesive_energy_eV_per_atom": 5.57, "band_gap_eV": 0.0, "states_at_fermi_level_per_eV_per_atom": 0.35, "unenhanced_sommerfeld_coefficient_mJ_per_K2_per_mol_of_atoms": 0.82, "density_g_per_cm3": 9.0, "volume_Å3_per_atom": 14.57, "magnetic_order": "antiferromagnetic", "kind_of_order_is_decided_in_this_method": false, "net_moment_μB_per_formula_unit": 0.0, "formation_energy_with_spin_orbit_eV_per_atom": -0.786, "band_gap_with_spin_orbit_eV": 0.0, "states_at_fermi_level_with_spin_orbit_per_eV_per_atom": 0.34, "dimensions_of_bonding": 3, "is_polar": true, "nearest_neighbours_Å": {"Co–Al": 2.43, "Co–Ga": 2.44, "Ir–Al": 2.62, "Ti–Ir": 2.66}, "neighbours": {"Ti1": "4 Ir at 2.68 Å, 1 Co at 2.78 Å, 2 Ga at 2.85 Å, 4 Al at 2.86 Å and 2 Ti at 2.99 Å", "Ti2": "4 Ir (2 at 2.66 and 2 at 2.69 Å), 1 Co at 2.70 Å, 2 Ga at 2.83 Å, 4 Al (2 at 2.86 and 2 at 2.91 Å) and 2 Ti at 2.99 Å", "Co": "4 Al at 2.43 Å, 2 Ga at 2.44 Å and 3 Ti (2 at 2.70 and 1 at 2.78 Å)", "Ir": "2 Al at 2.62 Å, 1 Ga at 2.65 Å, 6 Ti (2 at 2.66, 2 at 2.68 and 2 at 2.69 Å) and 2 Ir at 2.99 Å", "Ga": "2 Co at 2.44 Å, 2 Ir at 2.65 Å, 6 Ti (4 at 2.83 and 2 at 2.85 Å) and 2 Ga at 2.99 Å", "Al": "2 Co at 2.43 Å, 2 Ir at 2.62 Å, 6 Ti (4 at 2.86 and 2 at 2.91 Å) and 2 Al at 2.99 Å"}, "shortest_distances_of_other_pairs_Å": {"Co–Co": 2.99, "Ga–Al": 3.34}, "lowest_mixture_of_other_formulas": [{"formula": "TiCoIrAl", "space_group": "F-43m", "share_of_atoms": 0.444, "formation_energy_eV_per_atom": -0.901, "structure_is_from": "Alexandria"}, {"formula": "Ti13Ir8Al9", "space_group": "R3m", "share_of_atoms": 0.299, "formation_energy_eV_per_atom": -0.921, "structure_is_by_analogy": true}, {"formula": "Ti2Ga3", "space_group": "P4/m", "share_of_atoms": 0.15, "formation_energy_eV_per_atom": -0.507, "structure_is_from": "the Materials Project"}, {"formula": "TiIrGa", "space_group": "P-62m", "share_of_atoms": 0.064, "formation_energy_eV_per_atom": -0.865, "structure_is_from": "Alexandria"}, {"formula": "Ti8Ir7Al15", "space_group": "Imm2", "share_of_atoms": 0.043, "formation_energy_eV_per_atom": -0.896, "structure_is_by_analogy": true}], "energy_above_that_mixture_meV_per_atom": 58}, "notes_on_the_results": {"notes": ["The formation energy is relative to ω-Ti (lower in r²SCAN than its usual form), ferromagnetic fcc Co (lower in r²SCAN than its usual form), fcc Ir, α-Ga and fcc Al.", "The magnetic order is undecided, since the lowest states are too close to rank with confidence."]}, "run_times": {"relaxation_and_ground_state": ["The learned potential PET-OMat, first guess at the structure, which DFT may not use (9 atoms): 10 s on 4 vCPUs (AMD EPYC).", "r²SCAN single point, 4 runs (9 atoms): from 14 s (336 k-points, light settings) to 33 s (384 k-points, spin-polarised, light settings) on 4 vCPUs (AMD EPYC), summing to 94 s.", "r²SCAN single point, 13 runs (spin-polarised): from 14 s (9 atoms, 480 k-points, light settings) to 1.7 min (18 atoms, 384 k-points) on 16 vCPUs, summing to 9.9 min.", "r²SCAN relaxation, 2 runs (spin-polarised, 6 steps): 22 s (9 atoms, 288 k-points) and 74 s (18 atoms, 147 k-points) on 16 vCPUs (AMD EPYC).", "r²SCAN single point with band energies (18 atoms, 336 k-points, bands at 240 k-points, spin-polarised): 1.9 min on 16 vCPUs (AMD EPYC).", "r²SCAN single point with density of states (18 atoms, 72 k-points, 576-point k-mesh for the density of states, spin-polarised): 44 s on 16 vCPUs (AMD EPYC).", "r²SCAN+SOC single point with density of states (18 atoms, 72 k-points, 576-point k-mesh for the density of states): 1.8 min on 16 vCPUs (AMD EPYC).", "Together these used 4.4 vCPU-hours."]}}